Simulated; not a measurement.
{"step": "MoO2Cl2* + B* → MoO2Cl* + BCl*", "covered_by": "B*, 18 in the cell, or 16.2 a nm²", "face": "Mo(321)", "about": "Part of a network of reactions for the thermal atomic layer deposition of Mo on itself. The slab was cut from the crystal at rev-vdW-DF2's lattice (a = 3.149 Å), and is 8.2 Å thick, with its lowest 45% of atoms held. It has narrow (110) terraces, between close-packed steps. In rev-vdW-DF2's tests of this slab with Cl, CO and an adatom, a finer k-mesh than the energies' moved an energy of adsorption by up to 0.02 eV (0.9%), a wider cell (where the site was the same) by 0.010 eV (0.5%), and more held layers by 0.007 eV (0.4%), where the percentages are of those energies' mean size.", "method": "Plane-wave PAW DFT in our DFT code. rev-vdW-DF2 made the structures and vibrations, from starts that learned potentials proposed, and r²SCAN+rVV10, optB88-vdW and RPBE are single points on those structures. optB88-vdW is close kin to rev-vdW-DF2, so their agreement shows little. RPBE has no dispersion, so it binds large fragments too weakly, to the slab and to each other. A star marks what is adsorbed. Energies are electronic, with no zero-point energy unless they say so. PET-MAD ran with D3 dispersion. The slab is Mo66, with its lowest 30 atoms held, in a cell of 1.11 nm² by 27.5 Å, with a dipole correction. Its k-mesh is 2×2 shifted for structures and 3×3 for energies, which are extrapolated from a Gaussian smearing of 0.2 eV. Each energy had a search for lower electronic states. rev-vdW-DF2's also tested for a magnet, and the other methods have spin only where it found one. In a bond or a structure the slab's atoms are marked (s) and the layer's (l), and z is from the slab's highest atom under the layer alone. Atoms count as bonded within 1.22 times the sum of their covalent radii plus 0.1 Å, and hollows of different stacking aren't told apart. Wavenumbers are with the slab held still, so by the reduced mass the stretch of a bond to one of its atoms is too low, by up to about half where that atom is much the lighter. The layer is held still too, so the stretch of a heavy atom's bond to one of its light atoms can be several times too low. The layer serves as the surface. Its atoms stay near their places in the lowest arrangement found in which all touch the slab, and none of the slab's moves by over about 1.8 Å. Each energy is taken against that layer alone. Whatever the equation names is added to the whole layer. Whether such a layer would form, or last at a process's temperature, isn't tested here. Each reactant and product is at its lowest found, in a cell of its own with the whole layer.", "the_layer_alone_in_rev-vdW-DF2": {"copies_by_their_bonds": {"B to 3 Mo": 10, "B to 4 Mo": 6, "B to 5 Mo": 2}, "contacts_of_bonding_length_between_copies": {"B–B": 26}, "it_rebuilds_the_face": "It moves atoms of the slab by up to about 1.2 Å."}, "search": "The learned potential PET-MAD began 18 scans and 40 guesses with the bonds half made, and refined the lowest. Another search began from a low pose of MoO2Cl2* that DFT had relaxed. DFT tried only the lowest few paths, and a lower one may exist. Moves between sites are taken to be faster than the step.", "known_errors": ["Against 15 barriers of small molecules on Ru, Rh, Ir and NiAl, derived from measurements (three are those of functionals that match molecular beams, one of them RPBE), the mean absolute error was 0.41 eV (46% of the mean size) in rev-vdW-DF2, 0.50 (55%) in r²SCAN+rVV10, 0.35 (39%) in optB88-vdW and 0.16 (18%) in RPBE. On average rev-vdW-DF2 put the 7 from the gas 0.56 eV (77%) too low, the 5 splittings on the surface 0.29 eV (31%) too low and the 3 recombinations 0.28 eV (22%) too high. In rev-vdW-DF2, 29 differences between them of over 0.2 eV (0.87 on average) were 58% off, and 86% had the right sign. So rev-vdW-DF2 missed our pass mark (0.2 eV and 25%, with differences under 50% off and 85% right in sign). RPBE met it. Trends between faces are barely tested. No measured case had a halogen, a precursor or a large ligand, or was on Mo or a silicide.", "In all 26 whole reactions that were checked against tabulated enthalpies (of metal halides, carbonyls and RuO₄), all four methods put the way from the gaseous precursor to the film too far uphill, by a mean 1.6 to 1.9 eV a molecule (47% to 57% of the mean size). Their spread doesn't show this error, and how it's shared among the steps is unknown.", "That check is of clean faces. Among spectators only two values were checked, water's binding among O on Ru and CO's barrier to burning among O on Rh (with 0.44 of a layer, against the measured 0.5), and the mean absolute error was 0.18 eV (20% of the mean size) in rev-vdW-DF2, 0.33 (37%) in r²SCAN+rVV10, 0.18 (21%) in optB88-vdW and 0.27 (30%) in RPBE. These are too few for a pass.", "A lower arrangement may exist. A fragment that is no step's reactant has seldom had such a start.", "Of 161 random states and tops on covered faces, a search twice as long from another seed found one lower by over 0.1 eV for 29 (18%), by 1.12 eV at most, and only a higher one for 25. It found one for 1 of the 2 that had none.", "In 14 random cases with no spin in the narrower cells, VASP's r²SCAN+rVV10 gave the saddles' heights over their two ends within 0.008 eV of this program's on average (1.0% of their mean size), and 0.04 eV at worst."], "outcome": "The top is a saddle that was converged on DFT's forces, with a negative curvature along its mode. DFT relaxations from its two sides gave the structures before and after it. Those could stop at 0.05 eV/Å, so either may be a shelf and no true minimum.", "top_above_the_reactants_eV": {"covered": {"rev-vdW-DF2": 1.4, "r²SCAN+rVV10": 1.45, "optB88-vdW": 1.4, "RPBE": 1.37, "range": "0.08 eV, 6% of their mean size (0.05 eV without RPBE)"}}, "rates": {"about": "By transition-state theory, at kT/h over the highest in free energy of the top and the two sides, with no tunnelling, diffusion or count of equivalent paths. Where two fragments meet, a constant is per site, and is to be multiplied by both coverages. The adsorbate's atoms vibrate harmonically on a rigid slab, with imaginary modes and those under 50 cm⁻¹ raised to that, which understates the entropy of what is loosely bound. They leave out the layer's own vibrations and the entropy of its arrangements. The products apart have no energy here, so no rise to them is counted.", "°C": [200, 300, 400], "forward": {"rev-vdW-DF2_zero_point_change_to_the_top_eV": -0.02, "rev-vdW-DF2_prefactor_over_the_top_at_300_°C_per_s": "6.1e+12", "log10_rate_constant_per_s": {"rev-vdW-DF2": [-2.0, 0.6, 2.5], "r²SCAN+rVV10": [-2.5, 0.2, 2.1], "optB88-vdW": [-1.9, 0.7, 2.5], "RPBE": [-1.6, 0.9, 2.7], "range": [0.9, 0.7, 0.6], "range_without_RPBE": [0.6, 0.5, 0.4]}}}, "in_rev-vdW-DF2": {"apart": {"MoO2Cl2*": "Mo to 2 B and 2 Mo; Cl to 1 Mo; O to 1 B; O to 1 Mo", "B*": "B to 3 B and 2 Mo"}, "along_the_path": {"before": {"eV_against_the_top_on_the_structures_mesh": -0.74, "parting_Mo1–Cl2_Å": 2.48, "forming_Cl2–B6_Å": 3.23, "bonded": "Mo to 2 B and 2 Mo; Cl to 1 Mo; O to 1 B; O to 1 Mo; B to 3 B and 3 Mo"}, "top": {"eV_against_the_top_on_the_structures_mesh": 0.0, "parting_Mo1–Cl2_Å": 3.56, "forming_Cl2–B6_Å": 2.33, "bonded": "Mo to 2 B and 2 Mo; Cl to 1 Mo; O to 1 B; O to 1 Mo; B to 3 B and 3 Mo"}, "after": {"eV_against_the_top_on_the_structures_mesh": -0.14, "parting_Mo1–Cl2_Å": 3.91, "forming_Cl2–B6_Å": 1.9, "bonded": "Mo to 2 B and 2 Mo; Cl to 1 Mo; O to 1 B; O to 1 Mo; B to 3 B and 2 Mo"}}, "at_the_top": {"bonds_to_the_slab_Å": {"Mo1–B(l)": [2.25, 2.44], "Mo1–Mo(s)": [2.81, 2.92], "Cl2–Mo(s)": [2.45], "O4–B(l)": [1.41], "O5–Mo(s)": [2.04], "B6–B(l)": [1.62, 1.69, 1.81], "B6–Mo(s)": [2.16, 2.31, 2.76]}, "own_bonds_Å": {"Mo1–Cl3": 2.25, "Mo1–O4": 1.87, "Mo1–O5": 1.81, "Cl2–B6": 2.33}, "bader_charge_e": -1.5, "bader_charges_e": {"Mo1": 1.73, "Cl2": -0.48, "Cl3": -0.45, "O4": -1.22, "O5": -0.93, "B6": -0.15}, "work_function_eV": {"the_layer_alone": 5.0, "with_it": 5.41}, "wavenumbers_cm-1": "132i 57 83 106 120 155 205 224 264 282 288 401 440 522 575 704 775 892", "structure_Å": "Mo1 0.00 0.00 1.94; Cl2 3.08 1.69 2.54; Cl3 0.86 -0.30 4.01; O4 -1.12 -1.48 1.71; O5 -1.05 1.43 1.57; B6 4.08 1.92 0.45; Mo(s) -0.37 1.81 -0.32; Mo(s) 2.19 0.87 0.41; B(l) 0.46 -0.26 -0.44; B(l) 1.41 -1.21 0.67; B(l) -1.44 -2.09 0.48; Mo(s) 3.73 0.88 -2.09; Mo(s) 4.83 3.28 -1.26; B(l) 5.64 1.59 0.17; B(l) 2.92 2.91 -0.30; B(l) 4.52 0.19 0.14"}}, "notes": ["The equation's B* is a further atom on the whole layer, which is often bound more weakly than the layer's own, and its coverage isn't the layer's. Handing the same piece to the layer's own atoms is another step, the plain splitting.", "The clean face's top is no saddle."], "doubts": ["Some of these results are doubtful; see the notes after them."], "notes_on_the_results": {"doubts": ["On PET-MAD 27 of 112 starts of MoO2Cl2* broke up, so it may split as it lands. Its state is only the lowest that stayed whole.", "In rev-vdW-DF2 2 of 5 starts of MoO2Cl2* on the clean face didn't stay as they were. The lowest of those became MoO2Cl* + Cl*, 0.04 eV above the given state, which may be short-lived.", "On PET-MAD 71 of 112 starts of MoO2Cl2* on the clean face broke up, so it may split as it lands. Its state is only the lowest that stayed whole.", "The top moves an atom of the slab or the layer by 1.36 Å, so it doesn't simply lie on the face as that was cut."]}, "run_times": ["a search for a fragment's layers with the learned potential PET-MAD (92 atoms): 2,033 s on 16 vCPUs (AMD EPYC).", "anneals by molecular dynamics, and relaxations with a learned potential, and not DFT (84 atoms): 122 s on one shared H100.", "relaxations with a learned potential, and not DFT (84 atoms): 2 s on one shared H100.", "rev-vdW-DF2 relaxation of a slab in our DFT code, 5 runs (84 atoms): 94 to 237 s each on 16 vCPUs (AMD EPYC, Intel Xeon).", "rev-vdW-DF2 single point on a slab in our DFT code, with a search for lower electronic states, 4 runs (84 to 90 atoms): 67 to 977 s each on 16 vCPUs (Intel Xeon).", "a search for a fragment's poses with the learned potential PET-MAD (89 atoms): 1,005 s on 16 vCPUs (AMD EPYC).", "a search for a step's saddles with the learned potential PET-MAD, 2 runs (90 atoms): 1,300 to 1,481 s each on 16 vCPUs (AMD EPYC, Intel Xeon).", "rev-vdW-DF2 search for a saddle and its ends in our DFT code, with the learned potential PET-MAD choosing the steps, 2 runs (90 atoms): 3,592 to 3,900 s each on 16 vCPUs (AMD EPYC).", "r²SCAN+rVV10 single point on a slab in our DFT code, with a search for lower electronic states, 2 runs (84 to 90 atoms): 250 to 276 s each on 16 vCPUs (AMD EPYC, Intel Xeon).", "optB88-vdW single point on a slab in our DFT code, with a search for lower electronic states, 2 runs (84 to 90 atoms): 102 to 171 s each on 16 vCPUs (AMD EPYC, Intel Xeon).", "RPBE single point on a slab in our DFT code, with a search for lower electronic states, 2 runs (84 to 90 atoms): 69 to 118 s each on 16 vCPUs (AMD EPYC, Intel Xeon).", "rev-vdW-DF2 force constants of an adsorbate by finite differences in our DFT code (90 atoms): 1,474 s on 16 vCPUs (Intel Xeon)."]}